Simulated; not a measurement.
{"formula": "SnB2S4", "space_group": "Cccm", "property": "band gap", "method": {"name": "HSE06, without phonons or spin–orbit coupling, but for the values that name the coupling", "program": "dft", "known_error": "In our tests on 150 semiconductors to which it gave 1 to 4 eV, HSE06 missed the measured gap by 0.3 eV on average, and was up to about 1 eV too narrow in ionic ones."}, "notes": ["HSE06's band edges were sought on its k-mesh, at points where the ground state's bands lie at or near their edges, and where its own levels pointed to a narrower gap. So a place that symmetry doesn't fix is usually taken from those bands, and is only rough.", "The change that spin–orbit coupling makes to the gap is from HSE06 made self-consistent with it.", "In our tests on 16 gaps under 4 eV, HSE06 with the coupling was 0.2 eV narrower than measured on average, and it can be 1 eV narrower in an ionic crystal.", "Coordinates of k are in the reciprocal axes of the conventional cell."], "structure": {"cell": {"a": 5.167, "b": 10.068, "c": 10.076}, "sites": [["Sn", "4a", 0, 0, 0.25], ["B", "8l", 0.0004, 0.2542, 0], ["S", "8k", 0.25, 0.25, 0.1428], ["S", "8l", 0.2439, 0.8923, 0]], "relaxed_in": "r²SCAN", "starting_structure": "a calculated one, made by putting other elements into a structure from the Materials Project or the Crystallography Open Database and relaxing it with the learned potential PET-OMat"}, "values": {"band_gap_eV": 2.37, "gap_type": "indirect", "valence_top_at": "near k = (0.39, 0.17, 0)", "conduction_bottom_at": "near k = (0.23, 1, 0)", "least_direct_gap_eV": 2.49, "least_direct_gap_at": "near k = (0.39, 0.33, 0)", "band_gap_with_spin_orbit_eV": 2.32, "least_direct_gap_with_spin_orbit_eV": 2.45}, "ground_state": {"method": "r²SCAN", "program": "dft", "energy_above_hull_meV_per_atom": 47, "band_gap_eV": 1.89, "band_gap_with_spin_orbit_eV": 1.85, "magnetic_order": "none"}, "notes_on_the_results": {"notes": ["The remaining notes are on the crystal's structure and ground state.", "Another structure of this formula, one built by analogy with a form of SrB₂S₄, in space group P2_1/c, lies 27 meV per atom below the crystal."]}, "run_times": {"this_property": ["HSE06 single point with band energies, 2 runs (14 atoms): 20 s (24 k-points, bands at 3 k-points) and 63 s (75 k-points, bands at 6 k-points) on 16 vCPUs (AMD EPYC).", "HSE06+SOC single point with band energies (14 atoms, 24 k-points, bands at 3 k-points): 2.6 min on 16 vCPUs (AMD EPYC).", "Together these used 63 vCPU-minutes."]}}